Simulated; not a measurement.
{"formula": "SrCaS2", "space_group": "P4/nmm", "property": "infrared spectrum", "method": {"name": "r²SCAN+rVV10, from the harmonic vibrations at Γ and the Born charges, with the response to a field in r²SCAN", "program": "dft", "known_error": "In our tests of r²SCAN on 200 measured infrared and Raman lines of 41 crystals, half of the frequencies were within 1.6% and nine in ten within 7%, soft ones worst, but no intensity was compared with a measurement."}, "notes": ["By symmetry, the optical modes are 4A1g + 4Eg, seen in Raman spectra alone; and 3A2u + 3Eu, seen in infrared spectra alone.", "Only a few kinds of bond are examined in naming a mode's motion, so it may also stretch others.", "The lines are at their harmonic, transverse frequencies. Stability away from Γ wasn't calculated. Intensities are areas, averaged over directions and for a mole of the formula as it's written. A relative one has the largest as 100, and is null where symmetry forbids the line. Brackets give the direction of the field that is absorbed. Only the main shares of the kinetic energy are given.", "The remaining notes are on the crystal's structure and ground state.", "The gap in r²SCAN+rVV10 is typically 20 to 30% too narrow, by our tests."], "caution": "The crystal's structure or ground state is in some doubt; see the notes after the results.", "values": {"infrared_active_lines": 6, "strongest_line_cm-1": 183, "its_intensity_km_per_mol": 651, "total_intensity_km_per_mol": 1587, "highest_polar_longitudinal_frequency_cm-1": 344, "lines": [{"frequency_cm-1": 71, "symmetry": "Eg", "relative_intensity": null, "raman_active": true, "kinetic_energy": "Sr 68%, S 25%"}, {"frequency_cm-1": 78, "symmetry": "Eu (⊥ c)", "relative_intensity": 0, "raman_active": false, "kinetic_energy": "Ca 35%, S 34%, Sr 30%"}, {"frequency_cm-1": 113, "symmetry": "Eg", "relative_intensity": null, "raman_active": true, "kinetic_energy": "Ca 58%, S 32%"}, {"frequency_cm-1": 133, "symmetry": "A1g", "relative_intensity": null, "raman_active": true, "kinetic_energy": "Sr 93%"}, {"frequency_cm-1": 160, "symmetry": "A2u (∥ c)", "relative_intensity": 2, "raman_active": false, "kinetic_energy": "Sr 42%, Ca 35%, S 23%"}, {"frequency_cm-1": 183, "symmetry": "Eu (⊥ c)", "relative_intensity": 100, "raman_active": false, "kinetic_energy": "S 56%, Ca 44%", "motion": "stretches Ca–S"}, {"frequency_cm-1": 184, "symmetry": "A1g", "relative_intensity": null, "raman_active": true, "kinetic_energy": "Ca 55%, S 45%"}, {"frequency_cm-1": 190, "symmetry": "Eg", "relative_intensity": null, "raman_active": true, "kinetic_energy": "S 65%, Ca 35%", "motion": "stretches Ca–S"}, {"frequency_cm-1": 197, "symmetry": "A2u (∥ c)", "relative_intensity": 60, "raman_active": false, "kinetic_energy": "S 74%", "motion": "stretches Ca–S and Sr–S"}, {"frequency_cm-1": 230, "symmetry": "Eu (⊥ c)", "relative_intensity": 62, "raman_active": false, "kinetic_energy": "S 76%, Sr 24%", "motion": "stretches Sr–S"}, {"frequency_cm-1": 234, "symmetry": "Eg", "relative_intensity": null, "raman_active": true, "kinetic_energy": "S 78%, Sr 22%", "motion": "stretches Sr–S"}, {"frequency_cm-1": 247, "symmetry": "A1g", "relative_intensity": null, "raman_active": true, "kinetic_energy": "S 61%, Ca 38%", "motion": "stretches Ca–S"}, {"frequency_cm-1": 276, "symmetry": "A1g", "relative_intensity": null, "raman_active": true, "kinetic_energy": "S 86%", "motion": "stretches Sr–S"}, {"frequency_cm-1": 291, "symmetry": "A2u (∥ c)", "relative_intensity": 20, "raman_active": false, "kinetic_energy": "S 70%, Ca 30%", "motion": "stretches Ca–S"}]}, "structure": {"origin_choice": 2, "cell": {"a": 4.149, "c": 11.676}, "sites": [["Sr", "2c", 0.25, 0.25, 0.1288], ["Ca", "2c", 0.25, 0.25, 0.6211], ["S", "2c", 0.25, 0.25, 0.3813], ["S", "2c", 0.25, 0.25, 0.8683]], "relaxed_in": "r²SCAN+rVV10", "starting_structure": "a calculated one from the Open Quantum Materials Database"}, "ground_state": {"method": "r²SCAN+rVV10", "program": "dft", "energy_above_hull_meV_per_atom": 23, "magnetic_order": "none"}, "notes_on_the_results": {"notes": ["The Born charges, as means over directions and each element's atoms, are 2.37 for Sr, 2.33 for Ca and −2.35 for S.", "The remaining notes are on the crystal's structure and ground state.", "Another structure of this formula, one from Alexandria in space group R-3m, lies 10 meV per atom below the crystal."]}, "run_times": {"this_property": ["r²SCAN+rVV10 finite-difference Γ-point phonons with their ground state (8 atoms, 100 k-points): 33 s on 16 vCPUs (Intel Xeon).", "r²SCAN DFPT permittivity and Born charges with their ground state (8 atoms, 100 k-points, further k-points of its own for the field's response): 10 s on 16 vCPUs (Intel Xeon).", "Together these used 11 vCPU-minutes."]}}